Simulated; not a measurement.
{"formula": "ZrGa3Al2", "space_group": "Cmmm", "property": "orbital make-up of the electronic states", "method": {"name": "r²SCAN, with Löwdin's projections of the states", "program": "our DFT code", "known_error": "In our tests on 61 crystals, our DFT code and VASP agreed within 0.05 eV on a centre and 1 point on a share nine times in ten, but another choice of orbitals often changes a share by 10 to 60% of itself, and typically moves a centre by 0.1 eV, or by 0.3 for an early metal's d and 0.7 for a metal's p."}, "notes": ["Our DFT code projects the states on free atoms' orbitals, made orthogonal by Löwdin's method, and our own script averages over energy, so counts and shares are approximate.", "A shell's centre is the mean energy of the middle 80% of its filled states, over all its element's atoms, and its marks are the means around their 10% and 90% points. Its count includes its share of the bonds, so a formally empty shell has one too.", "Energies are from the Fermi level, and states are counted down to −17 eV. A shell may have gaps between its marks, so its centre is a mean and needn't be a level. Weight in a distant band can pull a mark far out, and the centre too.", "Densities of states are of both spins, and are converged to about 5%, except beside narrow peaks and in dips. Those at the Fermi level are averaged over about 0.1 eV, so beside a steep edge they take in its tail.", "The rest of the states lies in shells that aren't named, such as most elements' outer s, or in no orbital, as between the atoms. Most metals' empty p shells aren't projected on, so their neighbours' counts and shares take in part of that weight."], "values": {"filled_shells": {"Zr 4d": {"electrons_per_atom": 3.4, "centre_eV": -2.55, "lower_mark_eV": -6.3, "upper_mark_eV": -0.4}, "Ga 4s": {"electrons_per_atom": 1.1, "centre_eV": -6.49, "lower_mark_eV": -10.3, "upper_mark_eV": -1.8}, "Ga 4p": {"electrons_per_atom": 2.1, "centre_eV": -4.06, "lower_mark_eV": -8.7, "upper_mark_eV": -1.0}, "Al 3p": {"electrons_per_atom": 1.9, "centre_eV": -4.71, "lower_mark_eV": -9.6, "upper_mark_eV": -1.0}}, "states_at_the_fermi_level_per_eV_per_atom": 0.41, "mean_states_per_eV_per_atom_in_ranges_from_the_fermi_level": {"−1.5 to 0 eV": 0.35, "−0.3 to 0 eV": 0.43, "0 to 0.3 eV": 0.49, "0 to 1.5 eV": 0.47}, "shares_at_the_fermi_level_percent": {"Zr 4d": 30, "Ga 4p": 25, "Al 3p": 18, "Ga 4s": 11, "the rest": 16}, "states_at_the_fermi_level_per_eV_per_atom_of_its_element": {"Zr 4d": 0.75, "Ga 4s": 0.089, "Ga 4p": 0.2, "Al 3p": 0.22}}, "structure": {"cell": {"a": 4.009, "b": 13.027, "c": 3.887}, "sites": [["Zr", "2a", 0, 0, 0], ["Ga", "2c", 0.5, 0, 0.5], ["Ga", "4j", 0, 0.1727, 0.5], ["Al", "4i", 0, 0.3327, 0]], "relaxed_in": "r²SCAN", "starting_structure": "a calculated one from the Alexandria database"}, "ground_state": {"method": "r²SCAN", "program": "our DFT code", "energy_above_hull_meV_per_atom": 131, "magnetic_order": "none"}, "notes_on_the_results": {"notes": ["Within 1.5 eV of the Fermi level the density of states, per eV and atom and averaged over about 0.1 eV, is highest (0.55) at +0.25 eV. Within 1.5 eV of the Fermi level it is lowest (0.27) at −0.85 eV."]}, "run_times": {"this_property": ["Our DFT code, r²SCAN single point with density of states (6 atoms, 9×9×9 k-mesh, 17×17×17 k-mesh for the density of states): 24 s on 16 vCPUs (Intel Xeon)."]}}